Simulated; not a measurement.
{"formula": "HfTa4Ir5", "space_group": "P4/mmm", "property": "Mössbauer parameters", "of": {"nucleus": "193Ir"}, "method": {"name": "r²SCAN", "program": "dft", "known_error": "These runs use's own PAW data, which differ from the ground state's."}, "notes": ["Spin–orbit coupling is left out, which can move the gradients at and beside Hf, Ta and Ir. In our tests it moved some heavy elements' by next to nothing, and Bi's in Bi₂Se₃ by over half."], "caution": "Some of these results are doubtful; see the notes after them.", "values": {"sites": {"Ir1": {"isomer_shift_mm_per_s": 0.87, "quadrupole_splitting_mm_per_s": -0.57, "Vzz_1e21_V_per_m2": -3.67, "asymmetry": 0, "Vzz_axis": "along c"}, "Ir2": {"isomer_shift_mm_per_s": 1.03, "quadrupole_splitting_mm_per_s": 0.56, "Vzz_1e21_V_per_m2": 3.65, "asymmetry": 0, "Vzz_axis": "along c"}, "Ir3": {"isomer_shift_mm_per_s": 0.88, "quadrupole_splitting_mm_per_s": -0.36, "Vzz_1e21_V_per_m2": -2.35, "asymmetry": 0, "Vzz_axis": "along c"}}, "mean_isomer_shift_mm_per_s": 0.94}, "structure": {"cell": {"a": 2.903, "c": 19.085}, "sites": [["Hf", "1a", 0, 0, 0], ["Ta", "2g", 0, 0, 0.2006], ["Ta", "2g", 0, 0, 0.4003], ["Ir", "1d", 0.5, 0.5, 0.5], ["Ir", "2h", 0.5, 0.5, 0.1028], ["Ir", "2h", 0.5, 0.5, 0.3001]], "relaxed_in": "r²SCAN", "starting_structure": "a calculated one from the Alexandria database"}, "ground_state": {"method": "r²SCAN", "program": "dft", "energy_above_hull_meV_per_atom": 51, "magnetic_order": "none"}, "notes_on_the_results": {"notes": ["The parameters are for atoms at rest. Velocities are for the γ ray of 73 keV. The splitting has the sign of eQVzz, for the ground level's tabulated quadrupole moment Q of +751 mb (Stone, IAEA, INDC(NDS)-0833, 2021). A site's number counts its element's sites in the structure's order.", "At Ir3, a coarser mesh of k-points changes the quadrupole splitting by 0.02 mm/s.", "By Löwdin's projections in the DFT code, Ir1's d orbitals hold 7.92 electrons, and dxy + dx²−y² − (dxz + dyz)/2 − dz² is −0.02, with z along the axis of Vzz; Ir2's d orbitals hold 7.93 electrons, and dxy + dx²−y² − (dxz + dyz)/2 − dz² is −0.02, with z along the axis of Vzz; Ir3's d orbitals hold 7.91 electrons, and dxy + dx²−y² − (dxz + dyz)/2 − dz² is −0.02, with z along the axis of Vzz. These counts move charge from anions to cations, so they compare only between sites with like neighbours, and to about 0.03 electron. A positive imbalance makes Vzz more positive, but uneven p orbitals, which aren't counted, often outweigh it.", "The isomer shift is against Ir metal, from the density at the nucleus by a straight line that is fitted to the measured shifts of 7 sites. So few sites make the known error itself unsure, and five of them are complex ions, which we calculated in salts of our own choice."]}, "run_times": {"this_property": ["r²SCAN single point with electric field gradients (10 atoms, 2,352 k-points): 2.0 min on 4 vCPUs (Intel Xeon).", "r²SCAN single point with electric field gradients on a coarser k-mesh as a check (10 atoms, 1,156 k-points): 1.9 min on 4 vCPUs (Intel Xeon).", "r²SCAN single point (10 atoms, 576 k-points): 30 s on 4 vCPUs (AMD EPYC).", "Together these used 18 vCPU-minutes."]}}